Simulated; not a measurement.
{"formula": "Ca2PdGa2", "space_group": "C2/m", "property": "relaxed structure and formation energy", "method": {"name": "r²SCAN", "program": "dft", "known_error": "On alloys and other crystals with few anions or none in our tests, it missed measured formation enthalpies by 0.05 eV per atom and volumes by 1.5% on average. Its competing phases and elements may have used any of our builds. Put on one zero, their energies agreed within 0.13 meV per atom in nine of ten, but about one magnetic run in fifty ended in another state."}, "notes": ["A learned potential took the relaxation's first steps, and DFT finished it. No distortion of lower symmetry was looked for, except any that an order of spins or orbitals brings, so the crystal may be unstable against one.", "The hull is built from a list of measured and predicted phases of these elements, in the same method. Most of those were relaxed by a learned potential and then loosely by DFT, which in a few left the potential's cell as it was.", "In our tests the cohesive energies of 22 transition metals missed by 0.4 eV per atom on average, and a compound carries its elements' errors in proportion.", "The states at the Fermi level are averaged over about 0.1 eV.", "A label such as Ca1 counts that element's sites, in the structure's order.", "The formation energy is relative to fcc Ca, fcc Pd (ferromagnetic in r²SCAN, unlike the real metal; the moments lower that metal by about 10 meV per Pd atom) and α-Ga.", "Our list of phases has no other structure of this formula, so none was compared."], "structure": {"cell": {"a": 10.513, "b": 4.522, "c": 10.723, "beta": 117.32}, "sites": [["Ca", "4i", 0.0043, 0, 0.3305], ["Ca", "4i", 0.1937, 0, 0.1118], ["Pd", "4i", 0.2768, 0, 0.6473], ["Ga", "4i", 0.3461, 0, 0.4401], ["Ga", "4i", 0.4959, 0, 0.1165]], "relaxed_in": "r²SCAN", "before_relaxation": {"source": "a calculated one from the Alexandria database", "space_group": "C2/m", "cell": {"a": 10.629, "b": 4.53, "c": 10.778, "beta": 117.08}, "sites": [["Ca", "4i", 0.0041, 0, 0.3302], ["Ca", "4i", 0.1936, 0, 0.1117], ["Pd", "4i", 0.2773, 0, 0.6495], ["Ga", "4i", 0.3472, 0, 0.4403], ["Ga", "4i", 0.4928, 0, 0.1163]]}}, "values": {"formation_energy_eV_per_atom": -0.664, "energy_above_hull_meV_per_atom": 37, "cohesive_energy_eV_per_atom": 3.45, "band_gap_eV": 0.0, "states_at_fermi_level_per_eV_per_atom": 0.56, "unenhanced_sommerfeld_coefficient_mJ_per_K2_per_mol_of_atoms": 1.31, "density_g_per_cm3": 4.78, "volume_Å3_per_atom": 22.64, "magnetic_order": "none", "dimensions_of_bonding": 3, "is_polar": false, "nearest_neighbours_Å": {"Ga–Ga": 2.54, "Pd–Ga": 2.56, "Ca–Pd": 3.07, "Ca–Ga": 3.09}, "neighbours": {"Ca1": "4 Pd (1 at 3.07, 2 at 3.16 and 1 at 3.29 Å), 7 Ga at 3.18 to 3.32 Å and 4 Ca (1 at 3.68, 1 at 3.71 and 2 at 3.77 Å)", "Ca2": "6 Ga at 3.09 to 3.26 Å, 2 Pd at 3.34 Å and 6 Ca at 3.66 to 3.86 Å", "Pd": "4 Ga (3 at 2.56 and 1 at 2.64 Å) and 6 Ca at 3.07 to 3.34 Å", "Ga1": "3 Pd (2 at 2.56 and 1 at 2.64 Å), 1 Ga at 2.88 Å and 6 Ca at 3.13 to 3.32 Å", "Ga2": "1 Ga at 2.54 Å, 1 Pd at 2.56 Å (Ga–Ga–Pd 122°) and 7 Ca at 3.09 to 3.26 Å"}, "shortest_distances_of_other_pairs_Å": {"Pd–Pd": 3.71}, "lowest_mixture_of_other_formulas": [{"formula": "Ca3Pd2Ga2", "space_group": "Pbcm", "share_of_atoms": 0.7, "formation_energy_eV_per_atom": -0.744, "structure_is_from": "the Materials Project"}, {"formula": "CaGa2", "space_group": "P6_3/mmc", "share_of_atoms": 0.3, "formation_energy_eV_per_atom": -0.601, "structure_is_from": "the Materials Project"}], "energy_above_that_mixture_meV_per_atom": 37}, "notes_on_the_results": {"notes": ["The relaxed crystal is itself among the listed phases, one from Alexandria.", "No lower state came from starting with parallel or opposed spins."]}, "run_times": {"relaxation_and_ground_state": ["The learned potential PET-MAD, first guess at the structure, which DFT may not use (10 atoms): 12 s on 4 vCPUs (Intel Xeon).", "r²SCAN single point, 3 runs (10 atoms): from 19 s (50 k-points, spin-polarised) to 25 s (192 k-points, light settings) on 4 vCPUs (AMD EPYC), summing to 64 s.", "r²SCAN single point, 8 runs: from 9 s (10 atoms, 192 k-points, spin-polarised, light settings) to 22 s (20 atoms, 81 k-points, spin-polarised, light settings) on 16 vCPUs (AMD EPYC), summing to 2.0 min.", "r²SCAN relaxation (10 atoms, 196 k-points, 6 steps): 12 s on 16 vCPUs (AMD EPYC).", "r²SCAN single point with band energies (10 atoms, 240 k-points, bands at 278 k-points): 21 s on 16 vCPUs (AMD EPYC).", "Together these used 46 vCPU-minutes."]}}